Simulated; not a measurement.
{"material": "amorphous Si₇₁Na₁₉Al₁₀ oxide", "nominal_atomic_percent": {"Al": 3.75, "Na": 7.13, "O": 62.48, "Si": 26.64}, "how_its_cells_were_made": "The learned potential PET-MAD-S 1.6 cooled 6 melts of about 100 atoms (starting temperature 4000 to 4500 K) at 88 to 99 K/ps, with its pressure corrected to DFT's, to 45% of their starting temperature, and then to 300 K in a few ps. VASP, in r²SCAN+rVV10 without spin, then relaxed each glass's atoms and volume at 0 K. Springs kept the hot anions from pairing. So fast a quench leaves more disorder than a real glass has, and the composition may really crystallise or unmix.", "cell": "Number 6 of 6. One cell's values scatter about the glass's.", "atoms_in_the_cell": {"Al": 4, "Na": 8, "O": 64, "Si": 27}, "structure": {"method": "A learned potential's quench, last relaxed in r²SCAN+rVV10 by our DFT code.", "cubic_cell_side_angstrom": 11.482, "positions_angstrom": {"Al": [[8.26, 3.35, 2.85], [3.1, 4.57, 10.31], [1.2, 2.92, 4.96], [5.45, 5.25, 0.43]], "Na": [[4.89, 2.95, 5.27], [7.82, 3.77, 11.03], [11.09, 2.08, 2.23], [4.33, 7.79, 1.26], [1.26, 8.45, 4.48], [2.27, 4.29, 1.74], [4.0, 9.09, 5.66], [2.34, 7.07, 7.81]], "O": [[6.64, 8.64, 6.52], [5.53, 1.1, 1.16], [10.91, 8.68, 2.58], [2.51, 0.42, 10.95], [7.26, 3.9, 6.14], [10.62, 7.83, 9.39], [9.66, 3.92, 3.79], [6.57, 2.8, 3.14], [6.55, 9.97, 8.81], [1.37, 3.64, 6.51], [2.43, 4.9, 8.67], [1.93, 8.98, 6.56], [2.32, 10.51, 1.46], [7.35, 5.45, 3.94], [6.07, 6.3, 1.76], [4.39, 0.96, 9.1], [10.45, 7.31, 0.44], [6.83, 6.92, 8.41], [1.15, 0.03, 6.37], [0.39, 10.6, 4.01], [6.54, 5.59, 10.61], [10.84, 3.27, 9.72], [8.12, 0.97, 4.5], [8.89, 9.21, 7.92], [4.89, 10.0, 1.7], [0.81, 4.05, 3.63], [8.21, 4.68, 1.67], [8.59, 7.23, 2.37], [10.58, 5.15, 7.72], [11.48, 1.68, 4.66], [4.36, 7.65, 7.46], [8.49, 3.8, 8.62], [8.67, 6.13, 6.16], [7.52, 11.04, 6.61], [7.15, 11.1, 2.44], [8.62, 1.85, 6.95], [10.05, 11.31, 5.88], [11.08, 5.73, 5.19], [1.85, 1.49, 2.01], [11.45, 9.9, 8.08], [6.26, 2.52, 8.12], [5.83, 3.61, 0.75], [3.75, 2.92, 7.42], [1.63, 2.4, 8.92], [8.25, 7.64, 10.52], [1.67, 3.85, 11.09], [4.25, 10.12, 10.18], [3.77, 5.58, 0.11], [10.96, 6.05, 2.63], [9.56, 10.87, 3.0], [0.02, 11.12, 1.34], [2.72, 2.22, 4.53], [3.25, 8.93, 3.43], [0.45, 1.54, 11.38], [10.71, 7.66, 6.82], [8.82, 1.81, 2.14], [9.66, 5.48, 10.18], [2.39, 10.8, 8.52], [5.75, 8.13, 10.57], [4.05, 2.74, 2.49], [3.75, 0.15, 3.37], [6.01, 6.15, 6.04], [6.61, 10.55, 11.34], [4.42, 3.5, 9.88]], "Si": [[6.04, 11.06, 1.29], [4.72, 2.49, 8.69], [0.03, 0.18, 5.23], [1.42, 10.24, 7.36], [6.83, 7.03, 10.02], [9.96, 4.41, 9.01], [7.35, 5.43, 5.55], [5.8, 9.72, 10.2], [2.24, 3.5, 7.84], [7.52, 5.97, 2.38], [3.47, 10.22, 2.54], [3.33, 11.36, 9.69], [10.18, 7.33, 2.02], [1.47, 0.37, 0.77], [10.4, 8.7, 8.04], [8.39, 0.48, 2.97], [7.42, 9.69, 7.47], [5.56, 2.56, 1.89], [10.93, 4.9, 3.79], [5.85, 7.33, 7.17], [0.8, 2.71, 10.32], [11.01, 10.31, 2.64], [10.24, 6.15, 6.49], [8.61, 0.55, 5.98], [9.75, 7.07, 10.5], [3.06, 1.58, 3.1], [7.65, 3.02, 7.47]]}}, "density": {"method": "The volume that VASP's r²SCAN+rVV10 gave after the learned potential's quench.", "known_error": "It was 4% from the measured density (root mean square) in 45 oxide glasses and dense films.", "g_per_cm3": 2.28}, "thermal_conductivity": {"method": "Calculated by the harmonic theory of Allen and Feldman, in r²SCAN+rVV10 without spin, by our plane-wave PAW DFT code. That relaxed the cell's atoms again at its volume, to 0.003 eV/Å, and found its force constants by perturbation theory, at 500 eV and Γ. They were interpolated to 4×4×4 wavevectors, with the long-ranged forces of the Born charges. A mode's diffusivity sums its couplings to the others by the heat flux, and we gave that sum's delta function a Gaussian's standard deviation of 1.4 meV, which is four spacings of the lower half of the modes. The modes have Bose–Einstein statistics, and the structure is frozen at every temperature. Anharmonicity, the long free paths of sound waves, any electrons' heat and a film's interfaces are left out.", "known_error": "It usually reads low, and it failed its check on films. For about 55 bulk oxide glasses at room temperature, it gave a median 0.8 of the measured value, and 0.65 to 1.1 for eight in ten. About a quarter of those were measured as diffusivities, which we multiplied by our own heat capacities. For 19 oxide and nitride films the median was 0.8 too, but that range was 0.5 to 1.6, and it predicted the changes between one laboratory's films no better than assuming none. In–Zn and In–Ga–Zn oxides read 0.45 to 0.75, and no oxide of Hf or Zr could be checked. Other temperatures are nearly unchecked, and the cold values can be much lower still, as Si₃N₄'s was at 100 K.", "at_300_k_w_per_m_k": 0.883, "along_x_y_and_z_at_300_k_w_per_m_k": [0.885, 0.833, 0.931], "by_temperature_w_per_m_k": {"100 K": 0.451, "150 K": 0.622, "200 K": 0.739, "250 K": 0.822, "300 K": 0.883, "400 K": 0.966, "500 K": 1.02, "600 K": 1.05}}, "dielectric_response": {"method": "Perturbation theory in r²SCAN+rVV10 by our DFT code, on a shifted 2×2×2 mesh, with the ions' part from the harmonic modes at Γ. One soft mode can dominate that part in a cell.", "known_error": "These weren't themselves checked against measurements. In 356 oxide cells both constants were a median 2% above those of a method in VASP, whose static constant erred by about 25% against measured oxides. That one was 1.6 to 1.8 times too high for five of nine films with much La or Zr, and only 0.4 to 0.6 of the four highest measured constants, those of Nb₂O₅, SrTa₂O₆, LaLuO₃ and a bismuth borate.", "electronic_dielectric_constant": 2.16, "static_dielectric_constant": 4.72, "mean_born_charges_e": {"Al": 2.53, "Na": 1.09, "O": -1.62, "Si": 3.14}}, "run_times": ["r²SCAN+rVV10 relaxation, perturbation theory with a field and Allen–Feldman sums in our DFT code (103 atoms): 413 s on 16 vCPUs (AMD EPYC)."]}